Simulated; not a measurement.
{"formula": "HfTe4Br6", "space_group": "P-1", "property": "relaxed structure and formation energy", "method": {"name": "r²SCAN+rVV10", "program": "dft", "known_error": "On crystals of molecules or chains in our tests, it missed measured formation enthalpies by 0.07 eV per atom and volumes by 3% on average. Its competing phases and elements may have used any of our builds. Put on one zero, their energies agreed within 0.13 meV per atom in nine of ten, but about one magnetic run in fifty ended in another state."}, "notes": ["The values with spin–orbit coupling rest on a further run, with no atom moved. All the others leave it out.", "The hull is built from a list of measured and predicted phases of these elements, in the same method. Most of those were relaxed by a learned potential and then loosely by DFT, which in a few left the potential's cell as it was.", "In our tests the cohesive energies of 22 transition metals missed by 0.4 eV per atom on average, and a compound carries its elements' errors in proportion.", "The cohesive energy is relative to free atoms, and not to free molecules.", "A label such as Te1 counts that element's sites, in the structure's order.", "The crystal's structure is within 0.1 Å of space group C2/m.", "The formation energy is relative to hcp Hf, trigonal Te and solid Br₂."], "caution": "Some of these results are doubtful; see the notes after them.", "values": {"formation_energy_eV_per_atom": -0.803, "energy_above_hull_meV_per_atom": 10, "cohesive_energy_eV_per_atom": 3.13, "band_gap_eV": 0.75, "gap_is_direct": false, "least_direct_gap_eV": 0.96, "density_g_per_cm3": 5.01, "volume_Å3_per_atom": 35.21, "magnetic_order": "none", "formation_energy_with_spin_orbit_eV_per_atom": -0.803, "band_gap_with_spin_orbit_eV": 0.79, "least_direct_gap_with_spin_orbit_eV": 0.97, "dimensions_of_bonding": 0, "is_polar": false, "nearest_neighbours_Å": {"Hf–Br": 2.59, "Te–Te": 2.71}, "neighbours": {"Hf": "6 Br (2 at 2.59 and 4 at 2.62 Å) [HfBr₆ octahedron]", "Te1": "2 Te at 2.71 Å (91° apart)", "Te2": "2 Te at 2.71 Å (89° apart)", "Br1": "1 Hf at 2.62 Å", "Br2": "1 Hf at 2.62 Å", "Br3": "1 Hf at 2.59 Å"}, "lowest_mixture_of_other_formulas": [{"formula": "Te2Br", "space_group": "Pnma", "share_of_atoms": 0.545, "formation_energy_eV_per_atom": -0.183, "structure_is_from": "the Materials Project"}, {"formula": "HfBr4", "space_group": "P2/c", "share_of_atoms": 0.455, "formation_energy_eV_per_atom": -1.57, "structure_is_by_analogy": true}], "energy_above_that_mixture_meV_per_atom": 10}, "structure": {"cell": {"a": 6.984, "b": 7.72, "c": 7.685, "alpha": 81.87, "beta": 75.6, "gamma": 75.59}, "sites": [["Hf", "1a", 0, 0, 0], ["Te", "2i", 0.2976, 0.426, 0.4233], ["Te", "2i", 0.4998, 0.3074, 0.6909], ["Br", "2i", 0.21, 0.0365, 0.668], ["Br", "2i", 0.2138, 0.6705, 0.0326], ["Br", "2i", 0.2478, 0.1234, 0.123]], "relaxed_in": "r²SCAN+rVV10", "before_relaxation": {"source": "a calculated one from the Alexandria database", "space_group": "P-1", "cell": {"a": 7.308, "b": 7.962, "c": 7.98, "alpha": 78.18, "beta": 79.04, "gamma": 76.54}, "sites": [["Hf", "1a", 0, 0, 0], ["Te", "2i", 0.2986, 0.4461, 0.4124], ["Te", "2i", 0.4795, 0.3073, 0.6951], ["Br", "2i", 0.1755, 0.0709, 0.6799], ["Br", "2i", 0.2231, 0.6859, 0.0279], ["Br", "2i", 0.2404, 0.1217, 0.1198]]}}, "notes_on_the_results": {"notes": ["DFT reaches this structure both by itself and after a learned potential has taken the relaxation's first steps. No distortion of lower symmetry was looked for, except any that an order of spins or orbitals brings, so the crystal may be unstable against one.", "The strongest bonds, judged by their lengths, form separate HfBr₆ and Te₄ groups, and the shortest contact between those is Te–Br at 3.30 Å.", "Another structure of this formula, one built by analogy with a form of HfTe₄Cl₆, in space group P-1, is level with the crystal, and its volume is about 3% smaller.", "No moments survive from a start with parallel spins.", "The band gap is indirect, from the zone-boundary point k = (0, 0.5, 0.5) to the zone-boundary point k = (0.5, 0, 0). The least direct gap lies at the zone-boundary point k = (0.5, 0, 0). Here k is in the reciprocal axes of the conventional cell.", "In our tests on crystals of molecules, so narrow a gap in r²SCAN+rVV10 was typically 25 to 40% narrower than HSE06's."]}, "run_times": {"relaxation_and_ground_state": ["The learned potential PET-MAD, first guess at the structure, which DFT may not use (11 atoms): 13 s on 4 vCPUs (AMD EPYC).", "r²SCAN+rVV10 single point, 4 runs (11 atoms): from 10 s to 34 s (both of those: 36 k-points, spin-polarised) on 16 vCPUs (Intel Xeon), summing to 73 s.", "r²SCAN+rVV10 single point (11 atoms, 36 k-points): 17 s on 4 vCPUs (Intel Xeon).", "r²SCAN+rVV10 relaxation, 5 runs (11 atoms): from 11 s (96 k-points, 2 steps) to 54 s (60 k-points, 12 steps) on 16 vCPUs (Intel Xeon), summing to 2.2 min.", "r²SCAN+rVV10 single point with band energies, 2 runs (11 atoms, 60 k-points): 17 s (bands at 44 k-points) and 25 s (bands at 196 k-points) on 16 vCPUs (Intel Xeon).", "r²SCAN+rVV10+SOC single point with band energies (11 atoms, 36 k-points, bands at 12 k-points): 22 s on 16 vCPUs (Intel Xeon).", "Together these used 73 vCPU-minutes."]}}